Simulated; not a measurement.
{"formula": "Sr2Au4Ge3Si", "space_group": "P-4m2", "property": "orbital make-up of the electronic states", "method": {"name": "r²SCAN, with Löwdin's projections of the states", "program": "our DFT code", "known_error": "In our tests on 61 crystals, our DFT code and VASP agreed within 0.05 eV on a centre and 1 point on a share nine times in ten, but another choice of orbitals often changes a share by 10 to 60% of itself, and typically moves a centre by 0.1 eV, or by 0.3 for an early metal's d and 0.7 for a metal's p."}, "notes": ["Our DFT code projects the states on free atoms' orbitals, made orthogonal by Löwdin's method, and our own script averages over energy, so counts and shares are approximate.", "A shell's centre is the mean energy of the middle 80% of its filled states, over all its element's atoms, and its marks are the means around their 10% and 90% points. Its count includes its share of the bonds, so a formally empty shell has one too.", "Energies are from the Fermi level, and states are counted down to −12 eV, or −17 for Ge 4s, Ge 4p and Si 3p. A shell may have gaps between its marks, so its centre is a mean and needn't be a level. Weight in a distant band can pull a mark far out, and the centre too.", "Densities of states are of both spins, and are converged to about 5%, except beside narrow peaks and in dips. Those at the Fermi level are averaged over about 0.1 eV, so beside a steep edge they take in its tail.", "The rest of the states lies in shells that aren't named, such as most elements' outer s, or in no orbital, as between the atoms. Most metals' empty p shells aren't projected on, so their neighbours' counts and shares take in part of that weight.", "The empty d shell of Sr is projected on for the shares, and not for the counts.", "The d shell of Sr is wide enough to take in part of the neighbours' states, so its weight at the Fermi level can be too high.", "These states are calculated without spin–orbit coupling, which would split Au 5d."], "values": {"filled_shells": {"Au 5d": {"electrons_per_atom": 9.6, "centre_eV": -5.2, "lower_mark_eV": -6.5, "upper_mark_eV": -3.4}, "Ge 4s": {"electrons_per_atom": 1.7, "centre_eV": -8.56, "lower_mark_eV": -10.7, "upper_mark_eV": -2.3}, "Ge 4p": {"electrons_per_atom": 3.3, "centre_eV": -3.23, "lower_mark_eV": -6.5, "upper_mark_eV": -0.5}, "Si 3p": {"electrons_per_atom": 3.1, "centre_eV": -3.41, "lower_mark_eV": -7.3, "upper_mark_eV": -0.6}}, "states_at_the_fermi_level_per_eV_per_atom": 0.36, "mean_states_per_eV_per_atom_in_ranges_from_the_fermi_level": {"−1.5 to 0 eV": 0.44, "−0.3 to 0 eV": 0.42, "0 to 0.3 eV": 0.34, "0 to 1.5 eV": 0.29}, "shares_at_the_fermi_level_percent": {"Ge 4p": 39, "Sr 4d": 17, "Au 5d": 14, "Si 3p": 12, "Ge 4s": 5, "the rest": 13}, "states_at_the_fermi_level_per_eV_per_atom_of_its_element": {"Sr 4d": 0.31, "Au 5d": 0.12, "Ge 4s": 0.065, "Ge 4p": 0.47, "Si 3p": 0.43}}, "structure": {"cell": {"a": 4.475, "c": 10.562}, "sites": [["Sr", "2g", 0, 0.5, 0.2484], ["Au", "1a", 0, 0, 0], ["Au", "1b", 0.5, 0.5, 0], ["Au", "2g", 0, 0.5, 0.623], ["Ge", "1c", 0.5, 0.5, 0.5], ["Ge", "2g", 0, 0.5, 0.8666], ["Si", "1d", 0, 0, 0.5]], "relaxed_in": "r²SCAN", "starting_structure": "a calculated one from the Alexandria database"}, "ground_state": {"method": "r²SCAN", "program": "our DFT code", "energy_above_hull_meV_per_atom": 37, "magnetic_order": "none"}, "notes_on_the_results": {"notes": ["Within 1.5 eV of the Fermi level the density of states, per eV and atom and averaged over about 0.1 eV, is highest (0.50) at −1.20 eV. Within 1.5 eV of the Fermi level it is lowest (0.24) at +1.15 eV."]}, "run_times": {"this_property": ["Our DFT code, r²SCAN single point with density of states, 2 runs (10 atoms, 256 k-points, 1,575-point k-mesh for the density of states): 33 to 37 s each on 16 vCPUs (AMD EPYC).", "Of these, the runs added for the analysis of the shells (methods run: r²SCAN) used 8.8 vCPU-minutes.", "Of these, the runs added for the analysis of the Fermi level (methods run: r²SCAN) used 9.9 vCPU-minutes.", "A calculation may also rest on runs that weren't added for it."]}}